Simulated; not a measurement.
{"formula": "CuAlTeSe", "space_group": "I2_12_12_1", "property": "relaxed structure and formation energy", "method": {"name": "r²SCAN", "program": "dft", "known_error": "On compounds other than oxides and halides in our tests, it missed measured formation enthalpies by 0.06 eV per atom and volumes by 1.6% on average. Its competing phases and elements may have used any of our builds. Put on one zero, their energies agreed within 0.13 meV per atom in nine of ten, but about one magnetic run in fifty ended in another state."}, "notes": ["A learned potential took the relaxation's first steps, and DFT finished it. No distortion of lower symmetry was looked for, except any that an order of spins or orbitals brings, so the crystal may be unstable against one.", "The values with spin–orbit coupling rest on a further run, with no atom moved. All the others leave it out.", "The hull is built from a list of measured and predicted phases of these elements, in the same method. Most of those were relaxed by a learned potential and then loosely by DFT, which in a few left the potential's cell as it was.", "In our tests the cohesive energies of 22 transition metals missed by 0.4 eV per atom on average, and a compound carries its elements' errors in proportion.", "The formation energy is relative to fcc Cu, fcc Al, trigonal Te and trigonal Se.", "Our list of phases has no other structure of this formula, so none was compared.", "r²SCAN puts Cu's and Ag's filled d levels too high, so such a compound's gap is typically 0.6 to 1.1 eV too narrow, and can close.", "With spin–orbit coupling a gap in r²SCAN is usually too narrow, so it needn't be nearer the real one than the gap without."], "values": {"formation_energy_eV_per_atom": -0.563, "energy_above_hull_meV_per_atom": 26, "cohesive_energy_eV_per_atom": 3.63, "band_gap_eV": 1.21, "gap_is_direct": true, "least_direct_gap_eV": 1.21, "density_g_per_cm3": 5.05, "volume_Å3_per_atom": 24.44, "magnetic_order": "none", "formation_energy_with_spin_orbit_eV_per_atom": -0.556, "band_gap_with_spin_orbit_eV": 1.11, "least_direct_gap_with_spin_orbit_eV": 1.11, "dimensions_of_bonding": 3, "is_polar": false, "nearest_neighbours_Å": {"Al–Se": 2.44, "Cu–Se": 2.46, "Cu–Te": 2.56}, "neighbours": {"Cu": "2 Se at 2.46 Å and 2 Te at 2.56 Å [CuSe₂Te₂ tetrahedron, angles 105 to 116°]", "Al": "2 Se at 2.44 Å and 2 Te at 2.61 Å [AlSe₂Te₂ tetrahedron, angles 107 to 114°]", "Te": "2 Cu at 2.56 Å and 2 Al at 2.61 Å", "Se": "2 Al at 2.44 Å and 2 Cu at 2.46 Å"}, "shortest_distances_of_other_pairs_Å": {"Cu–Cu": 3.92, "Cu–Al": 3.94, "Al–Al": 3.95}, "lowest_mixture_of_other_formulas": [{"formula": "CuAlSe2", "space_group": "I-42d", "share_of_atoms": 0.5, "formation_energy_eV_per_atom": -0.753, "structure_is_from": "the Materials Project"}, {"formula": "CuAlTe2", "space_group": "I-42d", "share_of_atoms": 0.5, "formation_energy_eV_per_atom": -0.425, "structure_is_from": "the Materials Project"}], "energy_above_that_mixture_meV_per_atom": 26}, "structure": {"cell": {"a": 5.835, "b": 5.831, "c": 11.495}, "sites": [["Cu", "4c", 0, 0.25, 0.1362], ["Al", "4c", 0, 0.25, 0.6341], ["Te", "4b", 0.25, 0.0091, 0], ["Se", "4a", 0.7447, 0, 0.25]], "relaxed_in": "r²SCAN", "before_relaxation": {"source": "a calculated one from the Open Quantum Materials Database", "space_group": "I2_12_12_1", "cell": {"a": 5.851, "b": 5.864, "c": 11.549}, "sites": [["Cu", "4c", 0, 0.25, 0.1371], ["Al", "4c", 0, 0.25, 0.634], ["Te", "4b", 0.25, 0.011, 0], ["Se", "4a", 0.7472, 0, 0.25]]}}, "notes_on_the_results": {"notes": ["Through its 2 Te and 2 Se, Cu shares corners with 4 Cu (Cu–Se/Te–Cu 105 to 113°) and 8 Al. Through its 2 Te and 2 Se, Al shares corners with 8 Cu and 4 Al (Al–Se/Te–Al 108 to 109°).", "No moments survive from a start with parallel spins.", "The band gap is direct, at Γ."]}, "run_times": {"relaxation_and_ground_state": ["The learned potential PET-MAD, first guess at the structure, which DFT may not use (8 atoms): 12 s on 4 vCPUs (AMD EPYC).", "r²SCAN single point, 3 runs (8 atoms): from 7 s (32 k-points) to 17 s (48 k-points, spin-polarised) on 4 vCPUs (AMD EPYC), summing to 38 s.", "r²SCAN relaxation (8 atoms, 48 k-points, 5 steps): 21 s on 4 vCPUs (AMD EPYC).", "r²SCAN single point with band energies, 2 runs (8 atoms, 48 k-points): 9 s (bands at 4 k-points) and 15 s (bands at 76 k-points) on 4 vCPUs (AMD EPYC).", "r²SCAN+SOC single point with band energies (8 atoms, 32 k-points, bands at 8 k-points): 22 s on 4 vCPUs (AMD EPYC).", "r²SCAN+SOC single point with band energies (8 atoms, 32 k-points, with a search for the band edges over many further k-points): 16 s on 16 vCPUs (AMD EPYC).", "Together these used 12 vCPU-minutes."]}}